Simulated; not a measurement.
{"formula": "In(SeH)Se", "space_group": "Cc", "property": "band gap", "method": {"name": "HSE06, without phonons or spin–orbit coupling, but for the values that name the coupling", "program": "dft", "known_error": "In our tests on 150 semiconductors to which it gave 1 to 4 eV, HSE06 missed the measured gap by 0.3 eV on average, and was up to about 1 eV too narrow in ionic ones."}, "notes": ["Coordinates of k are in the reciprocal axes of the conventional cell."], "values": {"band_gap_eV": 1.57, "gap_type": "indirect", "valence_top_at": "zone-boundary point k = (1, 0, 0)", "conduction_bottom_at": "Γ", "least_direct_gap_eV": 1.6, "least_direct_gap_at": "Γ", "band_gap_with_spin_orbit_eV": 1.56}, "structure": {"cell": {"a": 13.961, "b": 4.061, "c": 6.965, "beta": 99.6}, "sites": [["In", "4a", 0, 0.2437, 0], ["H", "4a", 0.1857, 0.4381, 0.2338], ["Se", "4a", 0.1831, 0.2075, 0.068], ["Se", "4a", 0.4111, 0.246, 0.8046]], "relaxed_in": "r²SCAN+rVV10", "starting_structure": "a calculated one from the Alexandria database"}, "ground_state": {"method": "r²SCAN+rVV10", "program": "dft", "energy_above_hull_meV_per_atom": 6, "band_gap_eV": 1.03, "magnetic_order": "none"}, "notes_on_the_results": {"notes": ["The gap with spin–orbit coupling is HSE06's, less the 0.01 eV that the coupling takes from the gap in r²SCAN on this structure."]}, "run_times": {"this_property": ["HSE06 single point with band energies (8 atoms, 80 k-points, bands at 1 k-point): 29 s on 16 vCPUs (Intel Xeon).", "r²SCAN single point, 2 runs (8 atoms): 12 s (60 k-points) and 27 s (192 k-points) on 4 vCPUs (Intel Xeon).", "r²SCAN single point with band energies, 2 runs (8 atoms, 60 k-points): 11 s (bands at 21 k-points) and 36 s (bands at 108 k-points) on 4 vCPUs (Intel Xeon).", "r²SCAN+SOC single point with band energies (8 atoms, 60 k-points, with a search for the band edges over many further k-points): 44 s on 16 vCPUs (Intel Xeon).", "Together these used 25 vCPU-minutes.", "Of these, the runs added for a study of the band edges with spin–orbit coupling (methods run: r²SCAN, r²SCAN+SOC) used 17 vCPU-minutes.", "A calculation may also rest on runs that weren't added for it."]}}